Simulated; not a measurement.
{"formula": "Sr2LaCu2GaO7", "space_group": "Ima2", "property": "electronic permittivity and Born charges", "method": {"name": "HSE06 perturbation theory, with the ions held, on the structure from r²SCAN, in its magnetic order", "program": "dft", "known_error": "In our tests of HSE06 on 15 magnetic insulators, beside four in which it gave no value or didn't finish, the electronic permittivity was typically 6% from the measured one, and no crystal's mean error was much over 10%, except in two compounds of Eu, whose values were 20 and 51% too high."}, "notes": ["The indices and the reflectance, at normal incidence, hold well below the gap and above the vibrations, and the polarisability is by Clausius and Mossotti's relation. A single permittivity is a mean over directions, and the single index and the reflectance follow from the mean electronic permittivity. The principal indices are listed lowest first, and the birefringence is their spread.", "Tensors have x along a and y in the plane of a and b, and a Born tensor is that of the atom at its site's listed position, with a row for each direction of the field. An element's sites are numbered in the structure's order.", "The structure's stability wasn't tested in HSE06.", "The remaining notes are on the crystal's structure and ground state.", "r²SCAN can choose the wrong magnetic order, or give one to a crystal that really has none."], "caution": "Some of these results are doubtful; see the notes after them.", "values": {"electronic_permittivity": 4.22, "refractive_index": 2.05, "principal_refractive_indices": [1.958, 2.095, 2.108], "birefringence": 0.15, "reflectance_below_the_gap": 0.119, "electronic_polarisability_Å3_per_formula_unit": 21.7, "electronic_permittivity_tensor": [[3.83, 0, 0], [0, 4.44, 0], [0, 0, 4.39]], "born_charges_e": [{"site": "Sr", "mean": 2.54, "tensor": [[2.68, -0.04, 0.06], [-0.1, 2.51, -0.02], [0.09, -0.05, 2.44]]}, {"site": "La", "mean": 3.92, "tensor": [[3.96, 0.08, 0], [0.08, 3.93, 0], [0, 0, 3.86]]}, {"site": "Cu", "mean": 2.03, "tensor": [[1.21, -0.05, 0.03], [0.05, 2.52, 0.01], [0.01, 0, 2.37]]}, {"site": "Ga", "mean": 2.71, "tensor": [[3.16, 0, 0], [0, 2.32, -0.05], [0, 0.22, 2.64]]}, {"site": "O1", "mean": -2.17, "tensor": [[-2.2, 0, 0], [0, -1.94, 0.41], [0, 0.44, -2.38]]}, {"site": "O2", "mean": -2.34, "tensor": [[-1.85, -0.02, -0.01], [-0.02, -2.64, 0.32], [-0.01, 0.31, -2.52]]}, {"site": "O3", "mean": -2.26, "tensor": [[-1.75, -0.01, 0], [0, -2.57, 0.33], [0, 0.36, -2.48]]}, {"site": "O4", "mean": -2.2, "tensor": [[-2.75, 0.35, 0.14], [0.4, -1.98, -0.06], [0.14, 0, -1.87]]}]}, "structure": {"cell": {"a": 23.091, "b": 5.568, "c": 5.45}, "sites": [["Sr", "8c", 0.1532, 0.0179, 0], ["La", "4a", 0, 0, 0.0038], ["Cu", "8c", 0.078, 0.5012, 0.0041], ["Ga", "4b", 0.25, 0.5707, 0.9656], ["O", "4b", 0.25, 0.6263, 0.6219], ["O", "8c", 0.0679, 0.2481, 0.2528], ["O", "8c", 0.071, 0.7502, 0.7547], ["O", "8c", 0.1777, 0.0481, 0.5291]], "relaxed_in": "r²SCAN", "starting_structure": "a calculated one from the Materials Project"}, "ground_state": {"method": "r²SCAN", "program": "dft", "energy_above_hull_meV_per_atom": 0, "magnetic_order": "antiferromagnetic"}, "notes_on_the_results": {"notes": ["Where the gap without exact exchange is narrow or closed, as it is here, HSE06's electronic permittivity can be far off.", "The remaining notes are on the crystal's structure and ground state.", "Without a U, the gap in r²SCAN of a compound with moments on an open d shell can be several times too narrow."]}, "run_times": {"this_property": ["HSE06 single point (26 atoms, 25 k-points, spin-polarised): 1.7 min on 16 vCPUs (AMD EPYC).", "HSE06 DFPT permittivity and Born charges with their ground state (26 atoms, 25 k-points, further k-points of its own for the field's response, spin-polarised): 14 min on 32 vCPUs (AMD EPYC).", "Together these used 7.9 vCPU-hours."]}}